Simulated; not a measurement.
{"formula": "Sr4Hf3SnO12", "space_group": "P-1", "property": "spin–orbit splittings at the band edges", "method": {"name": "r²SCAN with spin–orbit coupling", "program": "dft", "known_error": "In our tests on 11 semiconductors with no atom heavier than tellurium, r²SCAN's split-off energies were typically 5% under the measured ones (in Carrier and Wei, arXiv:cond-mat/0403409), while its gaps are usually too narrow, and its spin splittings have had only one test against measurement (Sakano et al., arXiv:1205.3005)."}, "notes": ["The bands, and so the gap, were made self-consistent with spin–orbit coupling, with no atom moved.", "The crystal has an inversion, which with time reversal keeps every level twofold, so no band's spins are split.", "Coordinates of k are in the reciprocal axes of the conventional cell.", "The remaining notes are on the crystal's structure and ground state.", "The gap in r²SCAN is typically 20 to 30% too narrow, by our tests."], "structure": {"cell": {"a": 5.757, "b": 5.779, "c": 8.146, "alpha": 90.03, "beta": 90.02, "gamma": 90.03}, "sites": [["Sr", "2i", 0.0061, 0.5249, 0.2511], ["Sr", "2i", 0.4955, 0.0256, 0.2514], ["Hf", "1a", 0, 0, 0], ["Hf", "1b", 0, 0, 0.5], ["Hf", "1e", 0.5, 0.5, 0], ["Sn", "1h", 0.5, 0.5, 0.5], ["O", "2i", 0.0668, 0.0145, 0.7498], ["O", "2i", 0.215, 0.285, 0.035], ["O", "2i", 0.2227, 0.2787, 0.4638], ["O", "2i", 0.2792, 0.7775, 0.4647], ["O", "2i", 0.2851, 0.7848, 0.0346], ["O", "2i", 0.4323, 0.5134, 0.749]], "relaxed_in": "r²SCAN", "starting_structure": "a guess, made by putting other elements into another crystal's structure, and relaxing or resizing it with learned potentials"}, "values": {"r²SCAN_gap_without_the_coupling_eV": 4.94, "r²SCAN_gap_with_the_coupling_eV": 4.93, "valence_top_at": "near k = (0.5, −0.5, 0.08)", "conduction_bottom_at": "Γ", "valence_spin_splitting_meV": 0, "valence_spin_splitting_coefficient_α_eV_Å": 0, "conduction_spin_splitting_meV": 0, "conduction_spin_splitting_coefficient_α_eV_Å": 0}, "ground_state": {"method": "r²SCAN", "program": "dft", "energy_above_hull_meV_per_atom": 0, "magnetic_order": "none"}, "notes_on_the_results": {"notes": ["Without the coupling, neither edge is a threefold level that lies clear of the other bands, so no split-off energy is given."]}, "run_times": {"this_property": ["r²SCAN+SOC single point with band energies (20 atoms, 36 k-points, with a search for the band edges over many further k-points): 23 s on 16 vCPUs (AMD EPYC)."]}}